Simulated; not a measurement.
{"formula": "Tl3Np3TiS8", "space_group": "R-3m", "property": "magnetic ground state among collinear orders", "method": {"name": "r²SCAN+rVV10", "program": "dft", "known_error": "On compounds of Ce, Yb and the actinides in our tests, it told rightly whether a magnet has a net moment or is an antiferromagnet in 29 of 41, and gave moments to 30 of 43 that have no magnetic order."}, "notes": ["The moments are spins alone, and a site's is that within a sphere whose radius is about 0.4 of its atom's shortest bond.", "A label such as S1 counts that element's sites, in the structure's order.", "The values with spin–orbit coupling rest on a further run, with no atom moved and the spins started along c. All the others leave it out. A small change in an actinide's spin doesn't show that the coupling matters little.", "The polarisation is averaged over about 0.1 eV.", "A partly filled 5f shell has several states in r²SCAN, and a calculation can end in one that is up to 0.1 eV per atom above the lowest, with another gap and another ranking of the magnetic orders.", "The moments on neptunium are the spins alone, without the orbital moment, which opposes the spin and is usually as large or larger. The real moments on neptunium, and their order, may be quite different, or they may vanish.", "The fillings of the 5f orbitals in these states weren't compared, so some of the difference between them may not be a coupling of the spins.", "r²SCAN+rVV10 can give a metal moments that are too large, or that the real one lacks, and can choose the wrong order."], "caution": "Some of these results are doubtful; see the notes after them.", "values": {"magnetic_order": "ferromagnetic", "kind_of_order_is_decided_in_this_method": true, "net_moment_μB_per_formula_unit": 12.0, "magnetisation_T": 0.35, "site_moments_μB": {"Np": 3.5, "Ti": 0.42, "S1": -0.05, "S2": -0.04}, "spin_polarisation_at_fermi_level_percent": 100, "whole_band_gap_of_the_insulating_spin_eV": 1.7, "with_spin_orbit": {"sizes_of_spin_moments_μB": {"Np": 3.35, "Ti": 0.43}, "net_spin_moment_μB_per_formula_unit": 11.6}, "without_it_on_the_same_k_points": {"sizes_of_spin_moments_μB": {"Np": 3.53, "Ti": 0.33}, "net_spin_moment_μB_per_formula_unit": 12.0}, "list_of_orders": [{"order": "parallel spins", "energy_meV_per_magnetic_atom": -60}, {"order": "spins opposed in 2/3 of the Np–Np pairs at 3.95 Å, 1/3 of the Np–Ti pairs at 3.95 Å and 2/3 of the Np–Np pairs at 7.85 Å (0.2 μB on Ti)", "energy_meV_per_magnetic_atom": -14.6}, {"order": "parallel spins (0.3 μB on Ti)", "energy_meV_per_magnetic_atom": 0}]}, "structure": {"cell": {"a": 7.909, "c": 22.413}, "sites": [["Tl", "9d", 0.5, 0, 0.5], ["Np", "9e", 0.5, 0, 0], ["Ti", "3a", 0, 0, 0], ["S", "6c", 0, 0, 0.2647], ["S", "18h", 0.1517, 0.8483, 0.063]], "relaxed_in": "r²SCAN+rVV10", "starting_structure": "a calculated one from the Alexandria database"}, "ground_state": {"method": "r²SCAN+rVV10", "program": "dft", "energy_above_hull_meV_per_atom": 58}, "notes_on_the_results": {"notes": ["By their coarse meshes of k-points, the list's energies can be several meV off.", "This is the lowest state found from five collinear starts. The list's distances and energies, per Np, are from rougher runs with fewer k-points, on the structure relaxed from parallel spins. With the two compared states relaxed and with the full k-points, the best other state (spins opposed in 2/3 of the Np–Np pairs at 3.95 Å, 2/3 of Np–Ti at 3.95 Å and 2/3 of Np–Np at 7.85 Å) lies 65 meV per Np higher. The list leaves out further states, from +1.9 up.", "The Ti ions lie on a symmetry axis and, by a rough count from the net moment, may have their d level partly filled, and no run started from a Jahn–Teller distortion that alternates from ion to ion. So r²SCAN+rVV10 could have missed a gap that needs such a distortion, or an order of the orbitals or charges.", "It is a half-metal, with its gap in the minority spin. r²SCAN puts the filled 5f levels of neptunium too high and the empty ones too low, which can close a gap, and then makes its magnetic order and spin polarisation unreliable.", "The ground state's bands, in r²SCAN+rVV10, touch or overlap only slightly, and that functional can close a real gap.", "Spin–orbit coupling takes the ground state's density of states at the Fermi level from 0.12 to 0.23 per eV per atom."]}}